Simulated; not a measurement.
{"material": "amorphous Zn₆₅In₃₀Ga₅ oxide", "nominal_atomic_percent": {"Ga": 2.3, "In": 13.79, "O": 54.02, "Zn": 29.89}, "how_its_cells_were_made": "The learned potential PET-MAD-S 1.6 cooled 6 melts of about 99 atoms (starting temperature 2900 to 3200 K) at 63 to 71 K/ps, with its pressure corrected to DFT's, to 45% of their starting temperature, and then to 300 K in a few ps. VASP, in r²SCAN+rVV10 without spin, then relaxed each glass's atoms and volume at 0 K. Springs kept the hot anions from pairing. So fast a quench leaves more disorder than a real glass has, and the composition may really crystallise or unmix.", "cells": 6, "density": {"method": "The volume that VASP's r²SCAN+rVV10 gave after the learned potential's quench.", "known_error": "It was 4% from the measured density (root mean square) in 45 oxide glasses and dense films.", "g_per_cm3": 6.04}, "thermal_conductivity": {"method": "Calculated by the harmonic theory of Allen and Feldman, in r²SCAN+rVV10 without spin, by our plane-wave PAW DFT code. That relaxed each cell's atoms again at its volume, to 0.003 eV/Å, and found its force constants by perturbation theory, at 500 eV and Γ. They were interpolated to 4×4×4 wavevectors, with the long-ranged forces of the Born charges. A mode's diffusivity sums its couplings to the others by the heat flux, and we gave that sum's delta function a Gaussian's standard deviation of 0.92 to 0.95 meV, which is four spacings of the lower half of the modes. The modes have Bose–Einstein statistics, and the structure is frozen at every temperature. Anharmonicity, the long free paths of sound waves, any electrons' heat and a film's interfaces are left out.", "known_error": "It usually reads low, and it failed its check on films. For about 55 bulk oxide glasses at room temperature, it gave a median 0.8 of the measured value, and 0.65 to 1.1 for eight in ten. About a quarter of those were measured as diffusivities, which we multiplied by our own heat capacities. For 19 oxide and nitride films the median was 0.8 too, but that range was 0.5 to 1.6, and it predicted the changes between one laboratory's films no better than assuming none. In–Zn and In–Ga–Zn oxides read 0.45 to 0.75, and no oxide of Hf or Zr could be checked. Other temperatures are nearly unchecked, and the cold values can be much lower still, as Si₃N₄'s was at 100 K.", "numerical_tests": "In tests on three to fourteen oxide cells each, other k-points, a higher cutoff or HSE06 moved the value at 300 K by under 2%. Twice the atoms moved Al₂O₃'s by 2%, and SiO₂'s by −1 ± 8%. VASP's force constants, with our own sum, agreed within 3% in two cells.", "cautions": ["Some of these results are doubtful; see the notes after them."], "at_300_k_w_per_m_k": 0.777, "its_standard_error_over_the_cells": 0.01, "by_cell_at_300_k_w_per_m_k": {"1": 0.775, "2": 0.769, "3": 0.783, "4": 0.794, "5": 0.809, "6": 0.734}, "thermal_diffusivity_at_300_k_mm2_per_s": 0.293, "by_temperature_w_per_m_k": {"100 K": 0.467, "150 K": 0.596, "200 K": 0.681, "250 K": 0.739, "300 K": 0.777, "400 K": 0.824, "500 K": 0.848, "600 K": 0.863}, "notes_on_the_results": {"cautions": ["In cells 4, 5 and 6, the Bragg reflections are near or over our limit for a glass, so there may be some crystalline order."]}}, "minimum_thermal_conductivity": {"method": "Cahill and Pohl's formula, for comparison, with the speeds of sound from Voigt's averages of VASP's r²SCAN+rVV10 elastic constants. For those a learned potential proposed how the ions follow a strain.", "known_error": "For about 75 oxides and nitrides, the value at 300 K was a median 1.0 times the measured one, and 0.7 to 1.6 for eight in ten. Such cells' Young's moduli average about a fifth under the measured ones, so the speeds are probably a tenth low.", "longitudinal_and_transverse_speeds_km_per_s": [5.01, 2.42], "at_300_k_w_per_m_k": 0.91, "at_high_temperature_w_per_m_k": 1.0}, "thermodynamics": {"method": "Our harmonic sums over the same r²SCAN+rVV10 modes of our DFT code, at constant volume.", "known_error": "They weren't checked against measurements. They leave out anharmonicity, expansion, the glass transition and the configurational entropy.", "heat_capacity_j_per_g_k": {"100 K": 0.208, "150 K": 0.295, "200 K": 0.36, "250 K": 0.406, "300 K": 0.439, "400 K": 0.479, "500 K": 0.501, "600 K": 0.514}, "vibrational_entropy_at_300_k_j_per_k_and_mole_of_atoms": 23.2, "zero_point_energy_mev_per_atom": 58.6}, "vibrations": {"method": "Our sums over the same harmonic r²SCAN+rVV10 modes and Allen–Feldman diffusivities of our DFT code, with the cells pooled. A participation ratio is 1 where all atoms share a mode's energy equally.", "known_error": "They weren't checked against measurements. In four cells of various glasses, VASP's wavenumbers agreed within about 5 cm⁻¹ (root mean square). So small a cell describes the lowest band poorly, and overstates a localised mode's participation ratio.", "columns": ["per cent of the modes", "their mean diffusivity in mm²/s", "per cent of the conductivity at 300 K", "their mean participation ratio at Γ", "per cent of the infrared intensity at Γ, by the Born charges of every cell"], "by_wavenumber_per_cm": {"0 to 50": [2.1, 0.768, 6.7, 0.2, 0.3], "50 to 100": [11.0, 0.425, 19.6, 0.32, 1.2], "100 to 150": [14.0, 0.387, 22.4, 0.35, 1.8], "150 to 200": [9.7, 0.363, 14.2, 0.37, 3.3], "200 to 250": [8.7, 0.271, 9.1, 0.37, 4.2], "250 to 300": [6.6, 0.147, 3.6, 0.3, 7.9], "300 to 350": [5.8, 0.163, 3.3, 0.23, 13.5], "350 to 400": [6.3, 0.196, 4.0, 0.23, 21.4], "400 to 450": [6.9, 0.223, 4.7, 0.24, 16.0], "450 to 500": [6.9, 0.221, 4.3, 0.26, 12.7], "500 to 550": [6.9, 0.21, 3.7, 0.24, 7.2], "550 to 600": [6.5, 0.18, 2.7, 0.21, 4.8], "600 to 650": [5.0, 0.119, 1.3, 0.14, 2.8], "650 to 700": [2.8, 0.058, 0.3, 0.06, 2.1], "700 to 750": [0.7, 0.012, 0.0, 0.02, 0.7], "750 to 800": [0.1, 0.003, 0.0, 0.02, 0.1]}}, "dielectric_response": {"method": "Perturbation theory in r²SCAN+rVV10 by our DFT code, on a shifted 2×2×2 mesh, with the ions' part from the harmonic modes at Γ. One soft mode can dominate that part in a cell, so these are medians over every cell.", "known_error": "These weren't themselves checked against measurements. In 356 oxide cells both constants were a median 2% above those of a method in VASP, whose static constant erred by about 25% against measured oxides. That one was 1.6 to 1.8 times too high for five of nine films with much La or Zr, and only 0.4 to 0.6 of the four highest measured constants, those of Nb₂O₅, SrTa₂O₆, LaLuO₃ and a bismuth borate.", "electronic_dielectric_constant": 4.39, "static_dielectric_constant": 14.1, "mean_born_charges_e": {"Ga": 2.86, "In": 3.17, "O": -2.1, "Zn": 2.11}}, "run_times": ["r²SCAN+rVV10 relaxation, perturbation theory with a field and Allen–Feldman sums in our DFT code, 6 runs (98 to 100 atoms): 581 to 677 s each on 16 vCPUs (AMD EPYC)."]}